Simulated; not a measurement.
{"formula": "Cu2InSn", "space_group": "Amm2", "property": "plasma frequency and Fermi velocity", "method": {"name": "r²SCAN", "program": "The DFT code and BoltzTraP2 26.3.1", "known_error": "In our tests on 28 metals, its plasma frequencies missed the measured ones by 13% in the median and were mostly too high, most of all in the magnets Fe and FeSn, at 1.7 and 2.6 times the measured."}, "notes": ["BoltzTraP2 interpolated the bands from 469 irreducible k-points. The sums over the Fermi surface are at 300 K, without spin–orbit coupling. The plasma frequency is Drude's, unscreened. All electrons are taken to have one mean free path λ, which isn't calculated. Correlations that make electrons heavier are left out.", "The remaining notes are on the crystal's structure and ground state.", "r²SCAN puts grey tin, the reference for Sn, about 0.1 eV per atom too far below white tin, the metal (against the real difference in Mehl et al., arXiv:2010.07168). So a metal's formation energy can be about 0.1 eV too high for each Sn atom, as our fit to measured intermetallics also finds, with a wide scatter. That changes its energy above the hull only where elemental Sn is a competing phase."], "values": {"plasma_frequency_eV": 8.24, "rms_fermi_velocity_1e5_m_per_s": 12.5, "resistivity_times_mean_free_path_1e-16_ohm_m2": 9.31, "lowest_plasma_frequency_eV": 7.22, "highest_plasma_frequency_eV": 9.14, "resistivity_times_mean_free_path_along_best_axis_1e-16_ohm_m2": 7.61, "resistivity_times_mean_free_path_along_worst_axis_1e-16_ohm_m2": 12.1}, "structure": {"cell": {"a": 4.095, "b": 3.614, "c": 9.61}, "sites": [["Cu", "2a", 0, 0, 0], ["Cu", "2b", 0.5, 0, 0.1512], ["In", "2a", 0, 0, 0.7203], ["Sn", "2b", 0.5, 0, 0.4319]], "relaxed_in": "r²SCAN", "starting_structure": "a calculated one from the Alexandria database"}, "ground_state": {"method": "r²SCAN", "program": "dft", "energy_above_hull_meV_per_atom": 79, "magnetic_order": "none"}, "notes_on_the_results": {"notes": ["The plasma frequency is 9.14 eV along b, 8.24 along a and 7.22 along c, with a root mean square of 8.24. On their own k-mesh, these sums have 0.30 states per eV and atom at the Fermi level.", "The resistivity times λ is 7.61 × 10⁻¹⁶ Ω m² along b, 9.23 along a and 12.1 along c, with a harmonic mean of 9.31.", "The remaining notes are on the crystal's structure and ground state.", "Another structure of this formula, one from Alexandria in space group Pmmn, lies 51 meV per atom below the crystal."]}, "run_times": {"this_property": ["r²SCAN single point with band energies, 3 runs (4 atoms, 672 k-points): from 14 s (bands at 192 k-points) to 17 s (bands at 469 k-points) on 4 vCPUs, summing to 46 s.", "BoltzTraP2, band interpolation and Boltzmann transport, 2 runs (4 atoms, 4 bands): 6 s (192 irreducible k-points) and 7 s (469 irreducible k-points) on 4 vCPUs (AMD EPYC).", "Together these used 3.9 vCPU-minutes."]}}